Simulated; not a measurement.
{"material": "amorphous Ca₀.₈Ge₀.₂O₁.₂ on SiGe", "family": "amorphous insulators on silicon, germanium and other cubic channels", "design": {"channel": "SiGe", "host": "Ca", "guest": "Ge", "share": 0.2, "nitrogen": 0}, "what": "one cell of amorphous Ca₀.₈Ge₀.₂O₁.₂", "formula": "Ca40Ge10O60", "method": "Quenched from the melt with the learned potential PET-MAD, which also gave the vibrations, and relaxed with its cell in r²SCAN (our DFT code). The gap with vibrations is from one snapshot, so its difference from the gap at rest is noisy. A gap is at Γ. It passes over one filled level for every 20 anions, and up to as many empty ones that are spread over fewer than ten atoms. Our DFT code is version 0.2.0, and VASP is version 6.6.1, in our patched build r10. PET-MAD gives forces in two ways, as the gradient of its energy and by a quicker direct prediction, which needn't agree with it. This cell was quenched with the gradient, and the glasses in the method's own check against measurements with the direct forces. The optical permittivity is from r²SCAN in VASP.", "check_against_measurements": {"summary": "This method failed its check, against internal photoemission from one group on 12 channels and photoemission from seven groups on silicon. Between channels, a change in the insulator's conduction edge over the channel's valence edge was 0.68 eV off (root mean square), where 0.5 was allowed and predicting no change gives 0.70. A change of insulator was 0.69 eV off for electrons, against 0.64, and 0.87 for holes, against 0.92. Without silica, both were about twice as far off as predicting no change. Against internal photoemission, the conduction edges of insulators other than silica lay 0.5 eV too low on silicon, on average, and 0.5 eV too high on germanium. Barriers for holes were 0.7 eV too high on average, and Al₂O₃'s and HfO₂'s on silicon 0.9 to 2.3 eV too high. Nine of the alloy channels weren't compared, SiGe among them. The channel's gap, which the barrier for electrons subtracts, is unchecked, as are the density, the permittivity and the bonds.", "properties": {}}, "caveats": ["By our own rule, a cell is partly crystallised if its cations' strongest Bragg peak is over half a perfect crystal's. Glassy ones have 0.15 to 0.4 of it, and some lie between.", "The hybrid's gaps of these glasses can miss those of real films by about 2 eV either way. Silica's is 9.9 eV against a measured 8.9 (Afanas'ev and Stesmans, 2000)."], "quench_ps": 13.8, "partly_crystallised": false, "density_g_cm3": 3.263, "optical_permittivity_zz": 3.108, "gap_ev": {"r2scan": 3.297, "hse06": 4.274, "dielectric_dependent_pbe0": 5.651, "dielectric_dependent_pbe0_with_vibrations": 5.5}, "cations": {"Ca": {"anions_around": 5.55, "median_bond_angstrom": 2.363}, "Ge": {"anions_around": 4.0, "median_bond_angstrom": 1.758}}, "largest_force_left_ev_angstrom": 0.042, "structure_from_learned_potential": {"lattice_angstrom": [[11.922, 0.0, 0.0], [0.0, 11.922, 0.0], [0.0, 0.0, 11.922]], "sites_fractional": [["Ca", 0.5406, 0.553, 0.2935], ["O", 0.693, 0.1011, 0.7457], ["Ge", 0.7332, 0.2799, 0.3617], ["Ca", 0.0974, 0.8722, 0.3783], ["Ca", 0.3239, 0.9657, 0.5324], ["Ca", 0.3048, 0.7612, 0.1376], ["O", 0.431, 0.732, 0.2867], ["Ca", 0.0358, 0.9207, 0.0598], ["Ca", 0.4197, 0.2663, 0.3631], ["O", 0.8246, 0.6576, 0.3679], ["Ca", 0.8425, 0.1537, 0.8588], ["O", 0.4376, 0.01, 0.7937], ["Ge", 0.9462, 0.3739, 0.9813], ["Ca", 0.6963, 0.0071, 0.1015], ["Ca", 0.3684, 0.2024, 0.6756], ["Ca", 0.5211, 0.8568, 0.915], ["O", 0.2304, 0.6021, 0.1783], ["Ge", 0.1999, 0.0842, 0.265], ["Ca", 0.4592, 0.4855, 0.6385], ["O", 0.3337, 0.4235, 0.9779], ["O", 0.0729, 0.6517, 0.7096], ["O", 0.6589, 0.6444, 0.1897], ["O", 0.8657, 0.6252, 0.0617], ["Ca", 0.292, 0.4229, 0.1632], ["O", 0.6744, 0.9212, 0.2673], ["O", 0.0541, 0.4761, 0.9713], ["Ca", 0.9273, 0.3194, 0.6303], ["O", 0.2199, 0.3977, 0.3424], ["O", 0.3227, 0.547, 0.7577], ["O", 0.4451, 0.2191, 0.0132], ["O", 0.9057, 0.3647, 0.124], ["O", 0.2638, 0.2514, 0.8418], ["O", 0.908, 0.8467, 0.7091], ["Ge", 0.3845, 0.3033, 0.9103], ["Ca", 0.9113, 0.1622, 0.119], ["Ca", 0.8117, 0.5187, 0.2043], ["O", 0.9192, 0.5193, 0.5767], ["Ge", 0.0531, 0.5284, 0.6331], ["O", 0.7955, 0.2964, 0.4952], ["O", 0.3292, 0.3313, 0.5409], ["Ca", 0.1936, 0.4426, 0.8451], ["O", 0.9666, 0.1502, 0.6918], ["Ge", 0.2007, 0.3739, 0.4862], ["O", 0.6258, 0.3978, 0.6234], ["Ca", 0.6431, 0.2068, 0.5838], ["Ca", 0.8544, 0.0066, 0.6291], ["Ge", 0.2942, 0.9759, 0.7845], ["O", 0.885, 0.9763, 0.1622], ["Ca", 0.8313, 0.0136, 0.3504], ["O", 0.7199, 0.1706, 0.0088], ["Ca", 0.4369, 0.5708, 0.9155], ["O", 0.7006, 0.4196, 0.3219], ["O", 0.7085, 0.6673, 0.591], ["Ca", 0.2055, 0.5992, 0.3629], ["O", 0.2279, 0.0656, 0.68], ["O", 0.4868, 0.3028, 0.8015], ["Ca", 0.8125, 0.8577, 0.87], ["O", 0.6949, 0.8315, 0.0187], ["O", 0.9949, 0.2367, 0.9561], ["O", 0.0488, 0.7567, 0.9609], ["O", 0.4425, 0.7277, 0.0201], ["O", 0.2695, 0.8469, 0.7188], ["O", 0.8367, 0.2059, 0.2891], ["Ca", 0.6867, 0.6316, 0.0028], ["O", 0.2024, 0.9561, 0.1829], ["O", 0.6047, 0.2072, 0.3659], ["O", 0.0057, 0.7602, 0.2417], ["Ge", 0.9668, 0.6563, 0.3439], ["O", 0.8485, 0.3983, 0.8716], ["Ca", 0.5606, 0.8049, 0.166], ["Ca", 0.0136, 0.3299, 0.3017], ["Ca", 0.0981, 0.1354, 0.8373], ["Ca", 0.6622, 0.4217, 0.8161], ["O", 0.9547, 0.9985, 0.9038], ["O", 0.4594, 0.3978, 0.2343], ["Ca", 0.082, 0.1066, 0.5429], ["Ca", 0.0721, 0.8421, 0.7991], ["O", 0.5933, 0.4652, 0.9844], ["Ca", 0.0537, 0.6227, 0.1026], ["O", 0.7743, 0.6583, 0.8256], ["Ca", 0.5706, 0.0126, 0.3917], ["O", 0.078, 0.2932, 0.4926], ["O", 0.9698, 0.9724, 0.4732], ["O", 0.0497, 0.6989, 0.4571], ["Ca", 0.5814, 0.965, 0.6447], ["Ca", 0.5721, 0.1284, 0.8937], ["O", 0.2024, 0.0395, 0.4073], ["Ca", 0.8108, 0.7859, 0.1841], ["O", 0.2207, 0.9905, 0.9107], ["O", 0.1715, 0.5147, 0.5375], ["Ge", 0.4117, 0.7493, 0.4316], ["O", 0.422, 0.6133, 0.4895], ["O", 0.3275, 0.1526, 0.2381], ["Ge", 0.6663, 0.6872, 0.7281], ["O", 0.5599, 0.5952, 0.7708], ["Ca", 0.9417, 0.6073, 0.8799], ["O", 0.267, 0.7829, 0.4523], ["O", 0.4813, 0.8636, 0.4921], ["O", 0.6342, 0.8281, 0.7617], ["Ca", 0.3484, 0.063, 0.0643], ["Ca", 0.7423, 0.497, 0.5089], ["Ca", 0.2611, 0.6759, 0.6428], ["O", 0.7092, 0.0253, 0.5107], ["O", 0.069, 0.4088, 0.7139], ["O", 0.0843, 0.1673, 0.2296], ["Ca", 0.8915, 0.7247, 0.5755], ["O", 0.0074, 0.5262, 0.2876], ["O", 0.4641, 0.1015, 0.5474], ["O", 0.5097, 0.9834, 0.0487], ["Ca", 0.5841, 0.327, 0.1034]]}, "structure_after_r2scan": {"lattice_angstrom": [[11.856, 0.224, -0.349], [0.224, 11.948, -0.11], [-0.349, -0.11, 11.833]], "sites_fractional": [["Ca", 0.5204, 0.5656, 0.266], ["O", 0.7037, 0.049, 0.7789], ["Ge", 0.745, 0.2777, 0.3562], ["Ca", 0.0906, 0.8659, 0.4041], ["Ca", 0.3268, 0.9755, 0.5291], ["Ca", 0.2747, 0.7577, 0.1085], ["O", 0.4152, 0.7523, 0.2736], ["Ca", 0.0187, 0.8913, 0.1071], ["Ca", 0.4278, 0.2695, 0.3547], ["O", 0.8294, 0.6513, 0.3626], ["Ca", 0.8459, 0.1433, 0.8727], ["O", 0.4302, 0.0138, 0.7763], ["Ge", 0.9474, 0.3694, 0.9723], ["Ca", 0.6957, 0.0058, 0.1055], ["Ca", 0.3777, 0.2111, 0.6709], ["Ca", 0.5081, 0.8631, 0.903], ["O", 0.2408, 0.5892, 0.1764], ["Ge", 0.2047, 0.0705, 0.2655], ["Ca", 0.4566, 0.4995, 0.62], ["O", 0.3404, 0.4438, 0.9668], ["O", 0.0669, 0.6088, 0.7199], ["O", 0.6527, 0.6532, 0.1835], ["O", 0.8721, 0.6443, 0.0713], ["Ca", 0.2968, 0.4124, 0.1478], ["O", 0.6632, 0.9219, 0.2671], ["O", 0.0443, 0.4772, 0.956], ["Ca", 0.8916, 0.3235, 0.6655], ["O", 0.2374, 0.3903, 0.3309], ["O", 0.3234, 0.565, 0.7411], ["O", 0.4344, 0.2307, 0.0212], ["O", 0.9105, 0.3759, 0.1148], ["O", 0.2739, 0.2808, 0.8227], ["O", 0.9234, 0.8369, 0.7403], ["Ge", 0.3919, 0.3171, 0.9086], ["Ca", 0.9205, 0.1459, 0.1188], ["Ca", 0.8079, 0.5237, 0.201], ["O", 0.9145, 0.499, 0.5716], ["Ge", 0.0535, 0.4937, 0.6245], ["O", 0.7958, 0.2894, 0.4981], ["O", 0.3494, 0.3392, 0.5345], ["Ca", 0.194, 0.4715, 0.8323], ["O", 0.9548, 0.1467, 0.7012], ["Ge", 0.2142, 0.3663, 0.4732], ["O", 0.6259, 0.393, 0.6204], ["Ca", 0.6398, 0.2055, 0.5644], ["Ca", 0.8588, 0.9937, 0.639], ["Ge", 0.283, 0.9961, 0.7726], ["O", 0.8775, 0.9714, 0.1923], ["Ca", 0.8199, 0.0213, 0.363], ["O", 0.7195, 0.1735, 0.0207], ["Ca", 0.4401, 0.583, 0.9053], ["O", 0.7079, 0.414, 0.309], ["O", 0.7109, 0.6601, 0.5899], ["Ca", 0.2236, 0.5896, 0.3584], ["O", 0.2276, 0.0891, 0.6634], ["O", 0.5011, 0.2958, 0.8126], ["Ca", 0.7868, 0.8763, 0.8666], ["O", 0.683, 0.8345, 0.015], ["O", 0.0067, 0.2324, 0.9614], ["O", 0.0946, 0.7538, 0.9913], ["O", 0.4267, 0.7416, 0.0058], ["O", 0.2405, 0.8652, 0.723], ["O", 0.8549, 0.2076, 0.29], ["Ca", 0.6934, 0.6418, 0.9972], ["O", 0.2014, 0.9498, 0.1736], ["O", 0.6194, 0.2009, 0.3565], ["O", 0.0171, 0.7521, 0.2611], ["Ge", 0.9744, 0.6508, 0.3603], ["O", 0.8439, 0.3634, 0.8553], ["Ca", 0.5434, 0.8144, 0.1543], ["Ca", 0.0228, 0.3268, 0.2906], ["Ca", 0.1118, 0.1934, 0.8131], ["Ca", 0.656, 0.4159, 0.8186], ["O", 0.9335, 0.9852, 0.9516], ["O", 0.4648, 0.3943, 0.227], ["Ca", 0.0673, 0.1171, 0.5388], ["Ca", 0.0713, 0.8909, 0.8531], ["O", 0.6038, 0.4719, 0.9902], ["Ca", 0.0552, 0.6026, 0.118], ["O", 0.7825, 0.6573, 0.8233], ["Ca", 0.5584, 0.0109, 0.3866], ["O", 0.097, 0.2854, 0.4721], ["O", 0.9627, 0.9723, 0.4867], ["O", 0.0453, 0.6968, 0.4863], ["Ca", 0.5824, 0.9623, 0.6439], ["Ca", 0.5694, 0.124, 0.9027], ["O", 0.1885, 0.0291, 0.4061], ["Ca", 0.7965, 0.7835, 0.2073], ["O", 0.2163, 0.0316, 0.8966], ["O", 0.1686, 0.5011, 0.5315], ["Ge", 0.4106, 0.7515, 0.4217], ["O", 0.4385, 0.6072, 0.4515], ["O", 0.3418, 0.1234, 0.2573], ["Ge", 0.666, 0.679, 0.7252], ["O", 0.5656, 0.5876, 0.7673], ["Ca", 0.9601, 0.6455, 0.8877], ["O", 0.2683, 0.7736, 0.4622], ["O", 0.4799, 0.8646, 0.4872], ["O", 0.6189, 0.8162, 0.7555], ["Ca", 0.3425, 0.0718, 0.0634], ["Ca", 0.7333, 0.4933, 0.5002], ["Ca", 0.2205, 0.6929, 0.6431], ["O", 0.7051, 0.0241, 0.5198], ["O", 0.0752, 0.3729, 0.7055], ["O", 0.0982, 0.1659, 0.2173], ["Ca", 0.8988, 0.7031, 0.6094], ["O", 0.0233, 0.5243, 0.2991], ["O", 0.4684, 0.1074, 0.5399], ["O", 0.5065, 0.9966, 0.0344], ["Ca", 0.5988, 0.3285, 0.1065]]}, "run_times": ["r²SCAN and HSE06 on the channel's crystal in our DFT code (8 atoms): 40 s on 16 vCPUs (AMD EPYC).", "melt and quench of the insulator on the channel with PET-MAD, 10 runs (236 atoms): 780 to 1,781 s each on 16 vCPUs (AMD EPYC, Intel Xeon).", "r²SCAN relaxation of the stack in our DFT code, 10 runs (236 atoms): 218 to 435 s each on 16 vCPUs (AMD EPYC, Intel Xeon).", "melt, quench and vibrations of the glass with PET-MAD, on its energy's gradient, 6 runs (110 atoms): 3,558 to 3,874 s each on 4 vCPUs (AMD EPYC).", "r²SCAN relaxation of the glass in our DFT code, 6 runs (110 atoms): 79 to 271 s each on 16 vCPUs (AMD EPYC).", "levels of the glass in our DFT code, once with HSE06 and twice with dielectric-dependent PBE0, 6 runs (110 atoms): 296 to 1,236 s each on 16 vCPUs (AMD EPYC, Intel Xeon)."]}